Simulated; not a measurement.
{"formula": "Cs3KCr2Br9", "space_group": "P-3m1", "property": "refractive index and optical absorption", "method": {"name": "r²SCAN+U+rVV10 by independent particles, moved to HSE06's gap, without excitons, local fields, phonons or spin–orbit coupling", "program": "dft", "known_error": "We have no test on magnets, and in our tests on 54 other crystals with direct gaps over 1.2 eV, it missed the refractive index measured below the gap by 3% on average."}, "notes": ["In a magnet one shift for all transitions is crude, and those within an ion's own shell, which colour many such crystals, are missing. Its magnetic order, with its orbitals, has less symmetry than the given structure, and so adds to any difference between polarisations. Domains, or warmth, would average that part out.", "HSE06 can hold up moments and open a false gap in a compound that is really a metal, as many with one d electron or a mixed valence are.", "The onsets share the error of HSE06's gap. In our tests on 44 magnetic insulators of 3d metals, HSE06 missed the measured gap, mostly an edge of absorption, by 0.7 eV on average, and was usually too wide.", "The remaining notes are on the crystal's structure and ground state.", "In our tests on five chlorides and bromides, the gap in r²SCAN with a U was up to 1.5 eV too narrow.", "r²SCAN+U+rVV10 can choose the wrong magnetic order, or give one to a crystal that really has none."], "caution": "Some of these results are doubtful; see the notes after them.", "values": {"refractive_index_at_long_wavelengths": 2.67, "electronic_permittivity": 7.12, "refractive_index_at_589_nm": 1.89, "refractive_index_at_589_nm_by_polarisation": {"across c": 1.93, "along c": 1.83}, "birefringence_at_long_wavelengths": 1.442, "birefringence_at_589_nm": 0.709, "abbe_number": null, "onset_of_direct_absorption_at_1_per_μm_eV": 0.47, "onset_above_band_gap_eV": 0.02, "onset_of_direct_absorption_at_10_per_μm_eV": 0.61, "direct_absorption_at_589_nm_per_μm": 2.7, "efficiency_of_an_ideal_solar_cell_0.5_μm_thick_by_direct_absorption_percent": 11.8}, "structure": {"cell": {"a": 7.672, "c": 9.673}, "sites": [["Cs", "1a", 0, 0, 0], ["Cs", "2d", "1/3", "2/3", 0.3332], ["K", "1b", 0, 0, 0.5], ["Cr", "2d", "1/3", "2/3", 0.845], ["Br", "3e", 0.5, 0, 0], ["Br", "6i", 0.1779, 0.8221, 0.6961]], "relaxed_in": "r²SCAN+U+rVV10 (U = 1 eV on Cr)", "starting_structure": "a calculated one from the Alexandria database"}, "ground_state": {"method": "r²SCAN+U+rVV10", "program": "dft", "energy_above_hull_meV_per_atom": 45, "magnetic_order": "ferromagnetic", "kind_of_order_is_decided_in_this_method": false}, "notes_on_the_results": {"notes": ["Every transition is moved up by 0.21 eV, which makes the least direct gap 0.45 eV, as in HSE06. That is also its band gap.", "The transition across r²SCAN+U+rVV10's least direct gap, at L, is weak: its Kane energy 2|p|²/m is 0.63 eV, as a mean over polarisations (0.73 across c and 0.42 along c). No transition at that point up to 3.0 eV higher has a mean Kane energy of 1 eV.", "Some polarisation reaches 1 per μm at 0.45 eV, and at 0.67 eV all of them do, a spread of 0.22 eV. By axis, it is first reached at 0.47 eV across c and 0.48 eV along c.", "Up to 7 eV, the mean ε₂, smoothed by 0.1 eV, has peaks of 8.1 at 0.7 eV, 2.1 at 1.3 eV, 1.1 at 2.5 eV and 2.8 at 5.3 eV.", "Light of 589 nm lies above the direct gap, so the index there is the real part of a complex one, which we haven't tested and which can change fast with the wavelength. The mean index rises by 0.1002 from 656 to 486 nm, for an Abbe number of 8.9, which doesn't count, since the crystal absorbs at or near those wavelengths.", "Sunlight (AM1.5G) offers 66.8 mA/cm² above the band gap of 0.45 eV, of which a film 500 nm thick on a mirror, with no reflection at its front, absorbs 63.8. With only the radiative loss of a perfect absorber with that gap, a film's efficiency would be 11.8%.", "The order of its spins splits polarisations that the given structure makes alike, so the spread of the onsets is unsure, and the birefringence may owe something to that order.", "Where absorption is strong near so narrow a direct gap, a small error in that gap changes the index greatly, even at long wavelengths. So the index, the permittivity and any birefringence may be far off.", "The remaining notes are on the crystal's structure and ground state.", "The magnetic order is undecided, since an order that lay near or below parallel spins in rougher runs has no final run on this structure.", "A distortion to a lower symmetry strains the crystal by up to 1.1% and shifts atoms by up to 0.04 Å, which is averaged out in the structure that is given."]}, "run_times": {"this_property": ["HSE06 single point with band energies, 3 runs (15 atoms, 18 k-points, spin-polarised): from 28 s (bands at 5 k-points) to 75 s (bands at 7 k-points) on 16 vCPUs, summing to 2.9 min.", "PBEsol+U single point, 2 runs (15 atoms, 9 k-points, spin-polarised): 10 to 14 s each on 4 vCPUs (Intel Xeon).", "PBEsol+U search for the lowest filling of the orbitals (15 atoms, 9 k-points, spin-polarised, light settings): 75 s on 4 vCPUs (Intel Xeon).", "r²SCAN+U+rVV10 single point with independent-particle optics (15 atoms, 90 k-points, 162 bands, k·p interpolation between the k-points, spin-polarised): 3.0 min on 16 vCPUs (Intel Xeon).", "r²SCAN+U+rVV10 single point with independent-particle optics (15 atoms, 90 k-points, 1 k-point for the optics, 31 empty bands, spin-polarised): 2.1 min on 16 vCPUs (Intel Xeon).", "Together these used 2.2 vCPU-hours."]}}